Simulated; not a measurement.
{"formula": "Cs3AgCo2Cl8", "space_group": "P-3m1", "property": "band gap", "method": {"name": "HSE06, without phonons or spin–orbit coupling", "program": "dft", "known_error": "In our tests on 44 magnetic insulators of 3d metals, HSE06 missed the measured gap, mostly an edge of absorption, by 0.7 eV on average, and was usually too wide."}, "notes": ["Whether the gap is direct is judged in the zone of the magnetic cell, which is twice as large as the crystal's primitive cell and folds its bands.", "Excitations within a partly filled d shell can absorb light far below this gap.", "The remaining notes are on the crystal's structure and ground state.", "r²SCAN+U+rVV10 can choose the wrong magnetic order, or give one to a crystal that really has none."], "structure": {"cell": {"a": 7.184, "c": 9.451}, "sites": [["Cs", "1a", 0, 0, 0], ["Cs", "2d", "1/3", "2/3", 0.37], ["Ag", "1b", 0, 0, 0.5], ["Co", "2d", "1/3", "2/3", 0.7848], ["Cl", "2d", "1/3", "2/3", 1.0201], ["Cl", "6i", 0.1656, 0.8344, 0.6864]], "relaxed_in": "r²SCAN+U+rVV10 (U = 2.3 eV on Co)", "starting_structure": "a calculated one from the Alexandria database"}, "values": {"band_gap_eV": 4.1, "gap_type": "indirect, but nearly direct", "least_direct_gap_eV": 4.11, "sizes_of_the_largest_moments_within_atomic_spheres_μB": {"Co": 2.57}}, "ground_state": {"method": "r²SCAN+U+rVV10", "program": "dft", "energy_above_hull_meV_per_atom": 27, "band_gap_eV": 2.94, "magnetic_order": "antiferromagnetic"}, "run_times": {"this_property": ["HSE06 single point with band energies (28 atoms, 12 k-points, bands at 6 k-points, spin-polarised): 2.4 min on 32 vCPUs (Intel Xeon)."]}}